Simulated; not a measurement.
{"material": "Fm-3m Ag(111) on Pm-3m AuZn(111)", "family": "joints between two conductors", "design": {"substrate": "AuZn", "film": "Ag", "fit": 1}, "method": "One abrupt interface between two stoichiometric slabs in vacuum, at 0 K, with the film strained to the substrate. Indices are on the axes of each space group's standard setting. Each crystal was relaxed beforehand in r²SCAN+rVV10 in VASP. The learned potential PET-MAD ranked its faces and endings, and with D3 chose the arrangement, and but for magnetic metals and some other magnets set the film's thinning and inner displacements and each slab's far face, which DFT holds as they are. r²SCAN+rVV10 in our DFT code (PAW, 480 eV, dipole correction) relaxed up to 6 Å on each side of the interface, and the same atoms of each slab alone, for up to three pairs of endings. The values are those of the pair with the highest work of separation less the cost of its two cuts, which is the potential's less what the bare slabs gain in DFT.", "check_against_measurements": {"summary": "The works were compared with published values for 30 pairs. The 6 pairs of solid elements, whose values rest on estimated surface energies, were 0.27 J/m² off (root mean square), but the 24 of a metal on a carbide, nitride or boride, mostly measured as liquid drops and then raised by 28% (the median by which the solid metals' calculated surface energies exceed their liquids' measured surface tensions), were 1.3 J/m² too high on average, and their differences hardly beat predicting none (1.15 against 1.26 J/m²). The work functions of 41 faces, nearly all of elements, were 0.31 eV off, and 0.11 eV too low on average. Works between other compounds, and the distance, are unchecked. About a fifth of the library was added after this comparison: most of its magnets, ordered alloys and semimetals, every crystal of over 24 atoms, and those with Pr, Nd or a noble gas.", "properties": {"work of separation": {"bar": "missed, with an error in a change of 1.18 J/m², against a bar of 0.45 and 1.44 for predicting no change", "least_change_taken_as_resolved": "1.45 J/m²"}, "contact potential": {"bar": "missed, with an error in a change of 0.41 eV, against a bar of 0.30 and 0.82 for predicting no change", "least_change_taken_as_resolved": "0.45 eV"}}}, "warnings": ["Nothing tests how far the two crystals would react in time, or whether this interface could be grown. Other faces, endings or oxygen contents can give very different values."], "substrate": {"formula": "AuZn", "space_group": "Pm-3m", "lattice_lengths_A": [3.14, 3.14, 3.14], "face": "(111)", "cells_in_the_ending": 1, "outer_planes_before_relaxing": "Zn, Au at 0.9 Å, Zn at 1.8 Å, Au at 2.7 Å", "on_the_relaxed_bare_face": "each element's outermost atom lies at a depth of 0.0 Å for Zn and 0.5 Å for Au", "bare_work_function_eV": 4.46}, "film": {"formula": "Ag", "space_group": "Fm-3m", "lattice_lengths_A": [4.083, 4.083, 4.083], "face": "(111)", "cells_in_the_ending": 1, "outer_planes_before_relaxing": "Ag, Ag at 2.4 Å", "note": "The lattice lengths are the unstrained crystal's, and the bare levels the strained film's.", "bare_work_function_eV": 4.48}, "fit": "7 cells of Ag(111) on 3 of AuZn(111), with [2-31] along [1-21], in 51.2 Å² and 77 atoms; the film is strained by +0.7% and +0.7% in the plane and −0.4% along its normal", "values": {"work_of_separation_J_per_m2": 2.14, "shortest_distance_across_A": 2.59, "contact_potential_eV": 0.01}, "standard_errors": {"work_of_separation_J_per_m2": 0.03, "contact_potential_eV": 0.09, "shortest_distance_across_A": 0.05}, "definitions": {"work_of_separation_J_per_m2": "The energy to part the interface into two relaxed slabs, with the film still strained.", "shortest_distance_across_A": "The shortest distance between an atom of the substrate and one of the film.", "contact_potential_eV": "The film's work function less the substrate's, on the bare faces that join.", "standard_errors": "Rough allowances for tied endings, a field in a slab, charge in r²SCAN's bands or a semimetal's gap on the k-mesh. They aren't statistical, and leave out the method's own error."}, "search": ["the learned potential PET-MAD, with D3's dispersion, relaxed 32 placings of 2 pairs of endings, and has a work of separation of 2.22 J/m² for this one", "AuZn ends, before relaxing and in one cell of its face, in Zn, Au at 0.9 Å, Zn at 1.8 Å, Au at 2.7 Å"], "other_endings": ["in the same DFT with AuZn ending in Au, Zn at 0.9 Å, Au at 1.8 Å, Zn at 2.7 Å, which ranks 0.06 J/m² behind: contact potential −0.16 eV and work of separation 2.08 J/m², with a bare work function of 4.64 eV for AuZn and Ag–Au nearest across (its joined cell's furthest atom, of Zn, moved 0.55 Å)", "another pair of endings ties with the first, in this ranking or in the potential's alone, so its values could have come first"], "bonding": "shortest distance across 2.59 Å (Ag–Zn, the film's atom first); contacts within 1.17 times their covalent radii and 0.7 Å of both atoms' shortest: Ag–Zn 17.6 per nm² at 2.59–2.93 Å, Ag–Au 17.6 per nm² at 2.83–3.08 Å", "structure": {"cell_A": [[0.0, 7.691, 0.0], [-6.661, -3.846, 0.0], [0.0, 0.0, 35.84]], "symbols": "Au Zn Au Zn Au Zn Au Zn Au Zn Au Zn Au Zn Au Zn Au Zn Au Zn Au Zn Au Zn Au Zn Au Zn Au Zn Au Zn Au Zn Au Zn Au Zn Au Zn Au Zn Ag Ag Ag Ag Ag Ag Ag Ag Ag Ag Ag Ag Ag Ag Ag Ag Ag Ag Ag Ag Ag Ag Ag Ag Ag Ag Ag Ag Ag Ag Ag Ag Ag Ag Ag", "substrate_atoms": 42, "positions_from_the_learned_potential_A": [[-4.44, 2.56, 6.6], [-2.22, 1.28, 7.01], [-4.44, -0.0, 7.98], [-4.45, 2.56, 9.15], [-2.23, 1.28, 9.89], [-4.44, 0.0, 10.79], [-4.44, 2.56, 11.75], [-2.22, 1.28, 12.65], [-4.44, -0.0, 13.45], [-4.43, 2.54, 14.52], [-2.17, 1.31, 15.3], [-4.42, 0.01, 16.07], [-4.43, 3.03, 17.42], [-2.76, 1.0, 17.82], [-6.66, -1.29, 6.6], [-4.44, 5.12, 7.01], [-6.66, 3.84, 7.98], [-0.01, 2.56, 9.15], [-4.45, 5.12, 9.89], [-0.0, 0.0, 10.79], [-6.66, -1.28, 11.75], [-4.44, 5.13, 12.65], [-6.66, -3.84, 13.51], [-6.63, -1.26, 14.53], [-4.43, 5.09, 15.3], [-6.65, -3.84, 16.24], [-0.38, 2.34, 17.42], [-4.4, -1.93, 17.82], [-2.22, 6.4, 6.6], [-6.66, 1.28, 7.01], [-2.22, 3.84, 7.98], [-2.23, -1.28, 9.15], [-0.0, 5.12, 9.89], [-2.22, 3.85, 10.79], [-2.22, 6.41, 11.75], [0.0, 5.13, 12.65], [-2.22, 3.85, 13.5], [-2.23, -1.26, 14.52], [-0.02, 5.15, 15.3], [-2.21, 3.85, 16.25], [-1.8, 6.19, 17.42], [-6.12, 0.95, 17.82], [-0.62, 3.31, 29.24], [-0.94, 4.95, 26.89], [-6.01, 0.56, 24.55], [-0.62, 3.32, 22.25], [-0.96, 4.98, 19.93], [-4.43, 0.01, 29.24], [-4.74, 1.66, 26.89], [-3.16, 1.11, 24.55], [-4.43, 0.01, 22.22], [-4.69, 1.67, 19.91], [-5.38, -2.74, 29.24], [-5.69, -1.09, 26.89], [-4.11, -1.64, 24.55], [-5.41, -2.75, 22.18], [-5.73, -1.04, 19.91], [-1.57, 0.56, 29.24], [-1.89, 2.21, 26.89], [-0.3, 1.66, 24.55], [-1.54, 0.54, 22.18], [-1.86, 2.23, 19.93], [-2.52, 5.5, 29.24], [-2.84, -0.54, 26.89], [-1.26, 6.6, 24.55], [-2.54, 5.5, 22.25], [-2.86, -0.58, 19.91], [-3.48, 2.76, 29.24], [-3.79, 4.4, 26.89], [-2.21, 3.86, 24.55], [-3.46, 2.75, 22.25], [-3.78, 4.38, 19.93], [-6.33, 2.21, 29.24], [-6.64, -3.84, 26.89], [-5.06, 3.31, 24.55], [-6.33, 2.25, 22.18], [-6.65, -3.83, 19.41]], "relaxed_positions_A": [[-4.44, 2.56, 6.6], [-2.22, 1.28, 7.01], [-4.44, -0.0, 7.98], [-4.45, 2.56, 9.15], [-2.23, 1.28, 9.89], [-4.44, 0.0, 10.79], [-4.44, 2.56, 11.75], [-2.22, 1.28, 12.65], [-4.44, 0.0, 13.45], [-4.43, 2.52, 14.55], [-2.16, 1.32, 15.29], [-4.42, 0.0, 16.07], [-4.44, 3.01, 17.42], [-2.75, 1.01, 17.81], [-6.66, -1.29, 6.6], [-4.44, 5.12, 7.01], [-6.66, 3.84, 7.98], [-0.01, 2.56, 9.15], [-4.45, 5.12, 9.89], [-0.0, 0.0, 10.79], [-6.66, -1.28, 11.75], [-4.44, 5.13, 12.65], [-6.66, -3.84, 13.51], [-6.62, -1.25, 14.55], [-4.43, 5.07, 15.29], [-6.65, -3.85, 16.24], [-0.36, 2.33, 17.42], [-4.4, -1.94, 17.81], [-2.22, 6.4, 6.6], [-6.66, 1.28, 7.01], [-2.22, 3.84, 7.98], [-2.23, -1.28, 9.15], [-0.0, 5.12, 9.89], [-2.22, 3.85, 10.79], [-2.22, 6.41, 11.75], [0.0, 5.13, 12.65], [-2.22, 3.85, 13.52], [-2.25, -1.26, 14.55], [-0.04, 5.16, 15.28], [-2.2, 3.85, 16.29], [-1.82, 6.21, 17.43], [-6.13, 0.96, 17.81], [-0.62, 3.3, 29.22], [-0.93, 4.95, 26.87], [-6.01, 0.56, 24.54], [-0.62, 3.33, 22.23], [-0.97, 4.97, 19.92], [-4.42, 0.01, 29.22], [-4.74, 1.65, 26.87], [-3.15, 1.11, 24.54], [-4.43, 0.01, 22.22], [-4.7, 1.66, 19.9], [-5.37, -2.74, 29.22], [-5.69, -1.09, 26.87], [-4.1, -1.64, 24.54], [-5.41, -2.75, 22.16], [-5.72, -1.05, 19.9], [-1.57, 0.56, 29.22], [-1.88, 2.2, 26.87], [-0.3, 1.66, 24.54], [-1.54, 0.54, 22.16], [-1.86, 2.23, 19.91], [-2.52, 5.5, 29.22], [-2.83, -0.54, 26.87], [-1.25, 6.6, 24.54], [-2.54, 5.5, 22.23], [-2.86, -0.58, 19.9], [-3.47, 2.75, 29.22], [-3.78, 4.4, 26.87], [-2.2, 3.85, 24.54], [-3.46, 2.75, 22.23], [-3.79, 4.37, 19.91], [-6.32, 2.2, 29.22], [-6.64, -3.84, 26.87], [-5.06, 3.3, 24.54], [-6.33, 2.24, 22.17], [-6.65, -3.83, 19.4]], "largest_force_eV_per_A": 0.016}, "run_times": ["structure search with the learned potential PET-MAD and D3 (77 atoms): 139 s on 16 vCPUs (AMD EPYC).", "r²SCAN+rVV10 relaxation of a slab in our DFT code, 5 runs (35 to 77 atoms): 36 to 201 s each on 16 vCPUs (AMD EPYC, Intel Xeon).", "r²SCAN+rVV10 single point of a slab in our DFT code, 5 runs (35 to 77 atoms): 35 to 438 s each on 16 vCPUs (AMD EPYC, Intel Xeon)."]}